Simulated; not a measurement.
{"formula": "Mg3NpN4", "space_group": "I4/mmm", "property": "band gap", "method": {"name": "HSE06, without phonons or spin–orbit coupling", "program": "dft", "known_error": "We have no test on such magnets, and in our tests on four magnetic dioxides of actinides HSE06 missed the measured gap by 0.3 eV on average."}, "notes": ["Whether the gap is direct is judged in the zone of the magnetic cell, which is twice as large as the crystal's primitive cell and folds its bands.", "Spin–orbit coupling, which is left out, splits a partly filled f shell, and may change this gap markedly.", "The remaining notes are on the crystal's structure and ground state.", "A partly filled 5f shell has several states in r²SCAN, and a calculation can end in one that is up to 0.1 eV per atom above the lowest, with another gap and another ranking of the magnetic orders.", "The ground state's moments on neptunium are the spins alone, without the orbital moments that spin–orbit coupling brings. The real moments on neptunium, and their order, may be quite different, or they may vanish.", "r²SCAN puts the filled 5f levels of neptunium too high and the empty ones too low, so the real gap may be much wider than r²SCAN's.", "r²SCAN can choose the wrong magnetic order, or give one to a crystal that really has none."], "structure": {"cell": {"a": 4.54, "c": 8.716}, "sites": [["Mg", "2a", 0, 0, 0], ["Mg", "4d", 0, 0.5, 0.25], ["Np", "2b", 0, 0, 0.5], ["N", "4c", 0, 0.5, 0], ["N", "4e", 0, 0, 0.2695]], "relaxed_in": "r²SCAN", "starting_structure": "a guess, made by putting other elements into another crystal's structure, and relaxing or resizing it with learned potentials"}, "values": {"band_gap_eV": 2.39, "gap_type": "indirect", "least_direct_gap_eV": 2.43, "band_gap_with_spin_orbit_eV": null}, "ground_state": {"method": "r²SCAN", "program": "dft", "energy_above_hull_meV_per_atom": 0, "band_gap_eV": 1.23, "band_gap_with_spin_orbit_eV": 0.78, "magnetic_order": "antiferromagnetic"}, "notes_on_the_results": {"notes": ["HSE06 with spin–orbit coupling isn't set up here for magnets. The change that the coupling makes in r²SCAN would leave a gap of 1.95 eV, but what it does to this partly filled shell there needn't hold in HSE06."]}, "run_times": {"this_property": ["HSE06 single point with band energies, 2 runs (16 atoms, 48 k-points, bands at 3 k-points, spin-polarised): 98 s to 2.2 min each on 16 vCPUs (AMD EPYC).", "PBEsol+U single point, 2 runs (16 atoms, 3×3×3 k-mesh, spin-polarised): 7 to 8 s each on 4 vCPUs (Intel Xeon).", "PBEsol+U search for the lowest filling of the orbitals (16 atoms, 3×3×3 k-mesh, spin-polarised, light settings): 8 s on 4 vCPUs (Intel Xeon).", "Together these used 63 vCPU-minutes."]}}